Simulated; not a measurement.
{"formula": "Mo3Sb7", "space_group": "Im-3m", "property": "the elastic constants, and the bulk, shear and Young's moduli, in HSE06+D3", "method": {"name": "small strains in HSE06, starting from the crystal as relaxed in HSE06+D3", "program": "dft", "run_in": "HSE06+D3", "as_run": ["The DFT code strained the relaxed crystal in HSE06+D3. Its stresses are corrected for a coarse k-mesh by runs of r²SCAN+rVV10. r²SCAN+rVV10 has next to no gap there, so a second coarse mesh checks that correction."], "in_general": "The crystal is relaxed in HSE06, with D3 dispersion if its ground state is in HSE06+D3 or has layers, chains or molecules, and strained slightly along each independent direction, in its magnetic order. Each cell's atoms are relaxed on a coarse k-mesh, and r²SCAN's change of stress on a fine one corrects for that, except in magnetic, correlated or nearly gapless insulators. The moduli are Hill's means at 0 K. The DFT code relaxes the crystal and each strained cell's atoms, and gives the stresses. Our own scripts combine them and fit the constants.", "caveats": ["Those differ slightly, which adds to the error of any difference between the runs, and can by itself fail a check."]}, "notes": ["The DFT code strained the relaxed crystal in HSE06+D3. Its stresses are corrected for a coarse k-mesh by runs of r²SCAN+rVV10. r²SCAN+rVV10 has next to no gap there, so a second coarse mesh checks that correction."], "caution": "Some of these results are doubtful; see the notes after them.", "structure": {"cell": {"a": 9.39}, "sites": [["Mo", "12e", 0.3422, 0, 0], ["Sb", "12d", 0.25, 0, 0.5], ["Sb", "16f", 0.1608, 0.1608, 0.1608]], "relaxed_in": "HSE06+D3", "starting_structure": "a calculated one from the Alexandria database"}, "values": {"bulk_modulus_in_HSE06+D3_in_GPa": 148, "shear_modulus_in_HSE06+D3_in_GPa": 64, "Young's_modulus_in_HSE06+D3_in_GPa": 169}, "notes_on_the_results": {"notes": ["Elastic constants in GPa (atoms relaxed under strains of about 2%): C₁₁ = 207, C₁₂ = 119, C₄₄ = 83.0.", "A polycrystal, by Hill's mean: bulk modulus 148 GPa, shear modulus 64.3 GPa, Young's modulus 169 GPa, Poisson's ratio 0.31.", "A strain moves atoms by up to 0.10 Å, so a constant may depend on the strain's size.", "With 27 k-points on the coarse mesh in place of 8, the bulk and shear moduli are 149 and 64.0 GPa, and single strains' stiffnesses move by up to 2%.", "Held at HSE06+D3's lattice and not its own, and with its atoms relaxed, r²SCAN+rVV10 gives a bulk modulus of 160 GPa and a shear modulus of 64.8 GPa."], "on_the_method": {"caveats": ["With 27 k-points on the coarse mesh in place of 8, the bulk and shear moduli are 149 and 64.0 GPa, and single strains' stiffnesses move by up to 2%."]}}, "run_times": {"this_calculation": ["r²SCAN+rVV10 relaxation in a fixed cell for the elastic constants, 3 runs (20 atoms, 7×7×7 k-mesh): from 48 s (6 steps) to 3.7 min (7 steps) on 16 vCPUs, summing to 7.8 min.", "HSE06+D3 relaxation in a fixed cell for the elastic constants, 2 runs (20 atoms, 2×2×2 k-mesh): 9.0 min (13 steps) and 9.1 min (6 steps) on 16 vCPUs.", "r²SCAN+rVV10 single point for the elastic constants, 4 runs (20 atoms): from 7 s (2×2×2 k-mesh) to 10 s (3×3×3 k-mesh) on 4 vCPUs (AMD EPYC), summing to 34 s.", "r²SCAN+rVV10 single point for the elastic constants, 2 runs (20 atoms, 7×7×7 k-mesh): 29 to 31 s each on 16 vCPUs (AMD EPYC).", "HSE06+D3 single point for the elastic constants, 2 runs (20 atoms, 3×3×3 k-mesh): 1.7 to 1.8 min each on 16 vCPUs (AMD EPYC).", "Together these used 8.1 vCPU-hours."]}}